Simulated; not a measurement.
{"material": "amorphous SiO₂/largely crystalline HfO₂ with an oxide layer of 75% C and 25% Dy", "family": "dipole layers between amorphous silica and largely crystalline hafnia", "design": {"dopant": "Dy", "codopant": "C", "share": 75}, "added_cations_1e14_per_cm2": {"C": 5.44, "Dy": 1.81}, "method": "Learned potentials made this structure. NEP89 quenched the two films, and PET-MAD relaxed them, and then, with every mass set to 25 u, melted the middle of the stack at 5000 K, held it at 3200 K for 4.5 ps, cooled it to 1400 K in 9 ps and then to 100 K, and relaxed it. r²SCAN in our DFT code at 500 eV (PAW, Γ point, dipole correction) then relaxed it for up to 12 steps, towards 0.12 eV/Å. Atoms tagged 0 stayed where the potentials put them, and those tagged 2 moved as one body. The undoped stacks' and crystalline oxides' values were calculated beforehand in our DFT code, with the same PAW files. A threshold shift is the vacuum step of a blank, which is the same stack with a layer of HfO₂, less this stack's. The learned potential is poor for open 4f shells, so it melted Y in place of Dy, and only the DFT relaxation tells the two apart. There Dy is trivalent, with its 4f electrons held in the core, so their levels are left out of the gap. In trials with C alone, no chain of bonds joined the silica to the hafnia in 12 of 16 cells. The shift of such a cell is that of two separate faces with the oxide between them, and not of a bonded gate stack. About half of the carbon was free CO₂.", "check_against_measurements": "This method missed its check: for six elements, differences between mean shifts were 0.32 V off, where 0.25 was allowed and predicting no change gives 0.44. That supports a large change's direction, and not its size. The other quantities are unchecked. No measured shift was compared for C. Measured with Dy alone, in other stacks: about −0.25 V from a 1 nm cap, of which an unknown share reached the interface (Van Elshocht et al., Journal of Vacuum Science and Technology B 27, 209, 2009).", "limits": "There is no silicon channel, gate metal or fixed charge, and the layer was put at the interface by hand. The potentials have no explicit long-range electrostatics. PET-MAD's energies favour large dipoles more than r²SCAN's do, so it probably exaggerates differences between layers. The slab's free faces can set its gap. The melt's height is fixed by an assumed volume for each oxide, which the added thickness mostly repeats.", "note": "This is one small glass. Its step scatters from glass to glass by 0.6 to 1.2 V, depending on the layer, so only the mean of many is a prediction. A state's shares are as our DFT code divides it among the atoms, and another division would give other shares.", "caution": "Some of these results are doubtful; see the notes after them.", "zero_of_the_shifts": "The blank only adds HfO₂ to HfO₂, which should shift nothing, yet its vacuum step lies 0.26 ± 0.05 V from that of the stack with no layer, for an unknown cause. So the zero of these shifts is unsure by about that much, and those from the blank were mostly more negative than the measured ones.", "r2SCAN": {"vacuum_step_hafnia_less_silica_eV": -1.392, "slab_gap_eV": 3.799, "highest_filled_state_shares": {"O": 0.95, "Si": 0.0, "Hf": 0.01, "C": 0.02, "Dy": 0.02}, "lowest_empty_state_shares": {"O": 0.42, "Si": 0.0, "Hf": 0.58, "C": 0.0, "Dy": 0.0}, "threshold_shift_V": -0.283, "largest_force_left_eV_per_angstrom": 0.748, "dopants": {"C": {"effective_coordination_number": 2.47, "oxygen_bond_angstrom": 1.221, "share_of_its_oxygens_on_Si": 0.0, "share_of_its_oxygens_on_Hf": 0.4}, "Dy": {"effective_coordination_number": 6.09, "oxygen_bond_angstrom": 2.294, "share_of_its_oxygens_on_Si": 0.07, "share_of_its_oxygens_on_Hf": 0.57}}, "Si_O_Si_bridges": 47, "oxygens_on_one_Si": 2, "O_O_bonds": 0}, "structure_from_the_learned_potentials": {"cell_angstrom": [10.5, 10.5, 30.0], "elements": "O O O Si O O O Si Si Si O O O O Si O O O O O O O O O O Si Si O O O Si Si O Si O O Si O O O Si Si Si O Si O O Si O O O O O O O O Si O Si O O Si Si O Si O Si Si O Si O O O Hf O O Hf O O Hf O O O Hf O O Hf Hf Hf O O Hf Hf O O O Hf Hf O O O O O O O Hf O Hf Hf Hf O O O O O O O Hf O O Hf O O Hf O Hf O O O Hf Hf O Hf O O O O O O O O Hf Hf O O C C O O O O O O Dy O O Dy O C C O C O O O O C", "tags": "10011101101011011000001010011010111000100000101001110010001011000011011122122111111212222111221121222212211112121222111122112111111121211222212111111111111111111111111", "positions_angstrom": [[5.127, 9.766, 11.233], [8.244, 7.063, 5.068], [1.873, 1.411, 6.887], [3.006, 3.867, 11.932], [3.085, 5.451, 12.304], [2.309, 6.248, 10.042], [1.326, 9.439, 7.156], [6.516, 6.258, 10.654], [9.707, 2.56, 9.502], [7.905, 9.722, 8.363], [6.822, 2.378, 12.169], [9.821, 8.393, 6.346], [6.934, 7.741, 11.287], [1.673, 3.154, 12.554], [4.308, 3.884, 6.276], [0.677, 0.764, 12.933], [5.605, 3.358, 10.048], [9.495, 9.501, 8.693], [7.973, 9.884, 5.153], [5.726, 4.216, 5.553], [7.394, 2.097, 5.42], [3.8, 10.243, 7.381], [9.336, 2.244, 12.491], [7.485, 3.846, 7.47], [7.382, 5.887, 9.31], [7.238, 3.66, 5.857], [0.405, 1.994, 6.636], [0.458, 2.258, 10.5], [6.613, 5.03, 11.757], [1.698, 5.361, 7.623], [1.834, 10.232, 13.378], [2.68, 9.256, 8.004], [3.042, 3.749, 10.303], [3.541, 9.468, 11.092], [8.459, 1.698, 10.117], [7.784, 0.582, 7.482], [1.443, 4.853, 6.092], [3.001, 4.612, 5.582], [4.465, 3.334, 12.441], [8.394, 4.509, 5.078], [8.338, 4.94, 8.327], [3.43, 1.327, 7.277], [1.965, 6.646, 8.562], [0.536, 7.417, 8.619], [6.682, 9.367, 11.108], [4.382, 4.26, 7.88], [9.295, 4.131, 9.373], [0.031, 8.687, 7.749], [7.431, 8.528, 7.325], [2.778, 9.592, 9.64], [2.887, 10.456, 12.169], [3.339, 7.694, 16.174], [0.649, 3.451, 6.0], [0.347, 5.81, 5.289], [6.93, 9.723, 9.572], [4.195, 2.248, 6.189], [9.213, 5.822, 5.604], [9.158, 5.789, 7.231], [5.877, 3.555, 11.645], [9.852, 1.128, 5.756], [1.268, 8.74, 13.657], [0.445, 2.129, 12.123], [8.248, 0.815, 5.929], [3.086, 7.684, 7.944], [8.273, 8.459, 5.909], [10.147, 2.132, 8.032], [3.458, 6.502, 11.131], [4.208, 3.368, 9.236], [3.798, 1.894, 8.749], [8.087, 1.504, 11.702], [3.351, 7.983, 11.699], [4.901, 6.321, 10.379], [9.18, 1.099, 22.656], [5.257, 9.935, 23.357], [1.449, 1.2, 18.848], [3.983, 2.793, 24.555], [5.456, 6.256, 23.044], [1.256, 5.393, 18.557], [9.634, 7.952, 22.243], [4.716, 4.503, 20.244], [1.337, 9.766, 17.169], [9.885, 5.722, 21.024], [0.751, 7.054, 16.582], [2.876, 7.818, 24.301], [3.061, 4.84, 16.153], [1.088, 4.469, 22.862], [5.35, 2.723, 23.014], [7.81, 1.056, 24.192], [0.418, 6.465, 22.844], [9.042, 6.404, 13.172], [8.947, 0.097, 15.667], [3.11, 1.564, 20.515], [2.636, 4.472, 24.164], [3.437, 9.773, 24.75], [8.883, 3.777, 22.334], [7.332, 6.922, 21.977], [0.018, 2.667, 23.121], [1.255, 9.36, 19.127], [6.055, 8.204, 23.846], [6.905, 6.043, 24.542], [3.842, 4.376, 22.519], [6.37, 4.441, 22.637], [2.403, 0.052, 14.879], [8.77, 9.577, 24.155], [1.182, 8.413, 23.392], [10.01, 6.211, 17.934], [0.11, 10.298, 20.607], [6.901, 0.348, 20.571], [1.212, 4.696, 20.476], [8.031, 7.677, 23.716], [5.054, 8.369, 18.803], [9.179, 2.726, 24.674], [0.987, 2.47, 21.188], [1.505, 2.802, 24.726], [1.606, 6.227, 24.605], [1.16, 0.81, 23.186], [5.356, 9.624, 21.247], [8.577, 7.68, 20.489], [9.977, 3.688, 19.386], [4.975, 2.421, 20.925], [10.267, 9.906, 22.593], [3.91, 7.846, 22.643], [10.124, 8.036, 19.091], [2.865, 6.341, 17.547], [6.194, 0.113, 24.932], [8.352, 4.267, 20.399], [8.236, 9.626, 21.253], [1.897, 6.344, 21.315], [5.254, 4.364, 16.083], [3.965, 8.186, 20.566], [10.231, 1.682, 19.828], [8.784, 5.206, 16.853], [7.942, 4.369, 24.04], [6.55, 4.167, 19.456], [6.473, 0.994, 22.628], [4.955, 6.367, 20.962], [9.206, 0.664, 17.894], [6.704, 2.808, 24.522], [9.335, 6.102, 24.052], [3.86, 0.996, 22.678], [4.061, 6.084, 24.563], [1.716, 8.525, 15.607], [2.735, 1.192, 24.325], [2.89, 3.592, 19.947], [2.79, 9.971, 20.454], [8.143, 6.384, 13.898], [4.042, 3.992, 16.022], [4.804, 0.273, 16.91], [8.21, 6.088, 19.228], [7.236, 6.381, 14.626], [0.239, 4.467, 14.713], [6.609, 7.589, 17.44], [4.397, 5.492, 18.496], [6.704, 5.364, 17.452], [8.213, 1.945, 20.232], [7.664, 10.412, 11.936], [2.633, 1.154, 16.76], [6.179, 0.648, 18.631], [6.278, 8.233, 18.466], [0.468, 3.574, 15.389], [4.035, 1.314, 18.663], [9.072, 0.375, 16.772], [3.731, 2.773, 15.846], [7.187, 8.776, 19.238], [0.669, 2.641, 16.072], [2.554, 7.82, 19.066], [5.056, 0.711, 18.045]]}, "structure_after_r2SCAN": {"cell_angstrom": [10.5, 10.5, 30.0], "elements": "O O O Si O O O Si Si Si O O O O Si O O O O O O O O O O Si Si O O O Si Si O Si O O Si O O O Si Si Si O Si O O Si O O O O O O O O Si O Si O O Si Si O Si O Si Si O Si O O O Hf O O Hf O O Hf O O O Hf O O Hf Hf Hf O O Hf Hf O O O Hf Hf O O O O O O O Hf O Hf Hf Hf O O O O O O O Hf O O Hf O O Hf O Hf O O O Hf Hf O Hf O O O O O O O O Hf Hf O O C C O O O O O O Dy O O Dy O C C O C O O O O C", "tags": "10011101101011011000001010011010111000100000101001110010001011000011011122122111111212222111221121222212211112121222111122112111111121211222212111111111111111111111111", "positions_angstrom": [[5.156, 9.74, 11.234], [8.244, 7.063, 5.068], [1.873, 1.411, 6.887], [3.024, 3.897, 11.934], [3.1, 5.478, 12.305], [2.328, 6.252, 10.038], [1.326, 9.439, 7.156], [6.533, 6.266, 10.661], [9.712, 2.57, 9.498], [7.905, 9.722, 8.363], [6.836, 2.38, 12.166], [9.821, 8.393, 6.346], [6.979, 7.737, 11.298], [1.677, 3.199, 12.546], [4.308, 3.884, 6.276], [0.722, 0.803, 12.906], [5.616, 3.364, 10.047], [9.495, 9.501, 8.693], [7.973, 9.884, 5.153], [5.726, 4.216, 5.553], [7.394, 2.097, 5.42], [3.8, 10.243, 7.381], [9.35, 2.257, 12.486], [7.485, 3.846, 7.47], [7.388, 5.893, 9.31], [7.238, 3.66, 5.857], [0.405, 1.994, 6.636], [0.467, 2.286, 10.492], [6.639, 5.034, 11.758], [1.698, 5.361, 7.623], [1.92, 10.333, 13.367], [2.68, 9.256, 8.004], [3.064, 3.765, 10.306], [3.565, 9.487, 11.08], [8.47, 1.705, 10.118], [7.784, 0.582, 7.482], [1.443, 4.853, 6.092], [3.001, 4.612, 5.582], [4.484, 3.363, 12.441], [8.394, 4.509, 5.078], [8.338, 4.94, 8.327], [3.43, 1.327, 7.277], [1.965, 6.646, 8.562], [0.536, 7.417, 8.619], [6.713, 9.361, 11.118], [4.382, 4.26, 7.88], [9.299, 4.14, 9.372], [0.031, 8.687, 7.749], [7.431, 8.528, 7.325], [2.789, 9.603, 9.635], [2.946, 10.524, 12.132], [3.51, 8.051, 16.142], [0.649, 3.451, 6.0], [0.347, 5.81, 5.289], [6.946, 9.716, 9.581], [4.195, 2.248, 6.189], [9.213, 5.822, 5.604], [9.158, 5.789, 7.231], [5.898, 3.563, 11.642], [9.852, 1.128, 5.756], [1.382, 8.847, 13.682], [0.46, 2.165, 12.112], [8.248, 0.815, 5.929], [3.086, 7.684, 7.944], [8.273, 8.459, 5.909], [10.147, 2.132, 8.032], [3.467, 6.53, 11.133], [4.219, 3.365, 9.236], [3.798, 1.894, 8.749], [8.104, 1.509, 11.704], [3.337, 8.011, 11.693], [4.919, 6.349, 10.398], [9.488, 1.439, 22.622], [5.565, 10.276, 23.323], [1.814, 1.484, 18.827], [4.291, 3.133, 24.521], [5.764, 6.596, 23.011], [1.686, 5.618, 18.59], [9.938, 8.296, 22.181], [5.032, 4.824, 20.225], [1.53, 9.998, 17.201], [10.236, 6.008, 20.958], [1.023, 7.213, 16.693], [3.184, 8.159, 24.267], [3.599, 5.255, 16.113], [1.396, 4.809, 22.828], [5.658, 3.063, 22.98], [8.118, 1.396, 24.159], [0.727, 6.805, 22.81], [9.107, 6.477, 13.731], [9.316, -0.462, 15.949], [3.529, 1.79, 20.456], [2.944, 4.812, 24.13], [3.745, 10.114, 24.716], [9.183, 4.12, 22.31], [7.649, 7.24, 21.955], [0.326, 3.007, 23.088], [1.516, 9.618, 19.157], [6.364, 8.544, 23.812], [7.213, 6.384, 24.508], [4.151, 4.716, 22.485], [6.679, 4.782, 22.604], [2.506, 0.238, 14.836], [9.078, 9.917, 24.121], [1.49, 8.754, 23.358], [10.306, 6.307, 18.056], [0.356, 10.66, 20.559], [7.188, 0.754, 20.541], [1.564, 4.99, 20.502], [8.339, 8.018, 23.682], [5.342, 8.682, 18.741], [9.487, 3.066, 24.64], [1.138, 2.861, 21.137], [1.813, 3.142, 24.693], [1.915, 6.568, 24.572], [1.468, 1.15, 23.152], [5.63, 10.01, 21.177], [8.84, 8.024, 20.437], [10.252, 4.077, 19.236], [5.377, 2.67, 20.865], [10.576, 10.246, 22.559], [4.218, 8.186, 22.609], [10.443, 8.263, 19.121], [3.154, 6.654, 17.535], [6.502, 0.453, 24.898], [8.657, 4.558, 20.38], [8.47, 9.967, 21.195], [2.241, 6.665, 21.32], [5.584, 4.251, 16.319], [4.274, 8.506, 20.533], [10.564, 2.033, 19.703], [9.084, 5.452, 16.854], [8.25, 4.71, 24.006], [6.849, 4.468, 19.453], [6.782, 1.335, 22.594], [5.28, 6.698, 20.931], [9.503, 0.888, 17.839], [7.012, 3.149, 24.489], [9.643, 6.442, 24.018], [4.168, 1.337, 22.645], [4.369, 6.424, 24.53], [1.807, 8.71, 15.64], [3.044, 1.532, 24.291], [3.232, 3.803, 20.023], [3.031, 10.233, 20.509], [8.121, 6.361, 14.323], [4.336, 4.192, 16.117], [5.212, 0.621, 16.784], [8.476, 6.379, 19.225], [7.105, 6.262, 14.898], [0.831, 4.646, 14.929], [6.84, 7.81, 17.375], [4.684, 5.781, 18.513], [6.991, 5.606, 17.443], [8.555, 2.31, 20.197], [7.69, 10.416, 11.938], [2.947, 1.265, 16.729], [6.575, 0.968, 18.534], [6.558, 8.494, 18.391], [0.838, 3.651, 15.504], [4.379, 1.413, 18.634], [9.421, 0.196, 16.891], [3.74, 3.075, 15.912], [7.491, 9.032, 19.122], [0.832, 2.628, 16.09], [2.868, 8.127, 19.05], [5.449, 0.976, 17.952]]}, "notes_on_the_results": {"known_limit": "Where our DFT code holds a lanthanide's 4f shell in the core, it uses pslibrary's PAW files with an added f projector. That projector was set by agreement with VASP, so a repeat in VASP isn't wholly independent. "}, "run_times": ["melt and quench of 2 cells with the learned potential PET-MAD, 64 runs (167 atoms): 2,157 to 5,094 s each on 4 vCPUs (AMD EPYC, Intel Xeon).", "r²SCAN relaxation in our DFT code, 122 runs (167 atoms): 182 to 1,385 s each on 16 vCPUs (AMD EPYC, Intel Xeon).", "HSE06 single point in our DFT code, 4 runs (167 atoms): 470 to 719 s each on 16 vCPUs (AMD EPYC).", "r²SCAN relaxation in our DFT code (167 atoms): 643 s on 16 vCPUs (AMD EPYC)."]}